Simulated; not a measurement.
{"formula": "C12H40As2Mn3N8S8", "space_group": "P-1", "property": "magnetic ground state among collinear orders", "method": {"name": "r²SCAN+rVV10", "program": "dft", "known_error": "On insulators without a U in our tests, it told rightly whether a magnet has a net moment or is an antiferromagnet in 124 of 135, missed measured ordered moments by 0.4 μB on average, and gave an order to 9 of 22 that really have none. Its competing phases and elements may have used one too. Put on one zero, their energies agreed within 0.13 meV per atom in nine of ten, but about one magnetic run in fifty ended in another state."}, "notes": ["The moments are spins alone, and a site's is that within a sphere whose radius is about 0.4 of its atom's shortest bond.", "A label such as Mn1 counts that element's sites, in the structure's order.", "Without a U, the gap in r²SCAN+rVV10 of a compound with moments on an open d shell can be several times too narrow."], "caution": "Some of these results are doubtful; see the notes after them.", "structure": {"cell": {"a": 6.904, "b": 10.341, "c": 10.661, "alpha": 87.32, "beta": 87.09, "gamma": 87.47}, "sites": [["N", "2i", 0.1621, 0.1825, 0.9442], ["N", "2i", 0.2189, 0.7967, 0.4409], ["N", "2i", 0.2399, 0.8563, 0.0196], ["N", "2i", 0.3018, 0.7066, 0.6821], ["H", "2i", 0.0122, 0.7378, 0.1976], ["H", "2i", 0.029, 0.6609, 0.5192], ["H", "2i", 0.0734, 0.3798, 0.8994], ["H", "2i", 0.1022, 0.8412, 0.3993], ["H", "2i", 0.1161, 0.4816, 0.6789], ["H", "2i", 0.125, 0.7125, 0.9211], ["H", "2i", 0.1718, 0.6987, 0.7315], ["H", "2i", 0.2233, 0.2162, 0.0214], ["H", "2i", 0.1919, 0.5964, 0.4022], ["H", "2i", 0.2709, 0.1679, 0.8778], ["H", "2i", 0.2636, 0.5238, 0.0449], ["H", "2i", 0.2626, 0.408, 0.559], ["H", "2i", 0.305, 0.8693, 0.1019], ["H", "2i", 0.3321, 0.8018, 0.3761], ["H", "2i", 0.3442, 0.871, 0.9493], ["H", "2i", 0.3641, 0.4406, 0.7028], ["H", "2i", 0.3551, 0.6284, 0.1516], ["H", "2i", 0.4111, 0.6861, 0.7421], ["H", "2i", 0.4638, 0.6109, 0.5446], ["H", "2i", 0.4495, 0.6296, -0.0065], ["Mn", "1a", 0, 0, 0], ["Mn", "2i", 0.3081, 0.9098, 0.6014], ["C", "2i", 0.0188, 0.2819, 0.8993], ["C", "2i", 0.1666, 0.7249, 0.0174], ["C", "2i", 0.179, 0.6616, 0.4807], ["C", "2i", 0.2616, 0.4772, 0.6333], ["C", "2i", 0.3137, 0.6118, 0.5828], ["C", "2i", 0.3174, 0.6206, 0.0537], ["As", "2i", 0.247, 0.1304, 0.296], ["S", "2i", 0.0121, 0.9697, 0.7476], ["S", "2i", 0.2346, 0.325, 0.2195], ["S", "2i", 0.2984, 0.133, 0.4964], ["S", "2i", 0.4948, 0.0135, 0.2219]], "relaxed_in": "r²SCAN+rVV10", "starting_structure": "a measured one from the Crystallography Open Database"}, "values": {"magnetic_order": "antiferromagnetic", "kind_of_order_is_decided_in_this_method": true, "net_moment_μB_per_formula_unit": 0.0, "site_moments_μB": {"Mn1": [4.16, -4.16], "Mn2": [4.15, -4.15]}, "list_of_orders": [{"order": "the ground state's order (spins opposed in all of the Mn2–Mn2 pairs at 3.84 Å, all of the Mn1–Mn2 pairs at 4.77 Å, none of the Mn2–Mn2 pairs at 5.12 Å and all at 9.08 Å)", "energy_meV_per_magnetic_atom": -16.4}, {"order": "spins opposed in all of the Mn2–Mn2 pairs at 3.84 Å, all of the Mn1–Mn2 pairs at 4.77 Å, none of the Mn2–Mn2 pairs at 5.12 Å and none at 9.08 Å", "energy_meV_per_magnetic_atom": -16.4}, {"order": "spins opposed in all of the Mn2–Mn2 pairs at 3.84 Å, all of the Mn1–Mn2 pairs at 4.77 Å, all of the Mn2–Mn2 pairs at 5.12 Å and none at 9.08 Å", "energy_meV_per_magnetic_atom": -14.6}, {"order": "parallel spins", "energy_meV_per_magnetic_atom": 0}]}, "ground_state": {"method": "r²SCAN+rVV10", "program": "dft", "energy_above_hull_meV_per_atom": 67}, "notes_on_the_results": {"notes": ["By their coarse meshes of k-points, the list's energies can be several meV off.", "Spins are opposed in all of the Mn2–Mn2 pairs at 3.83 Å and in all of the Mn1–Mn2 pairs at 4.77 Å. The spins form alternating (1 0 −2) layers, 4.1 Å apart.", "This is the lowest state found from 17 collinear starts. The list's distances and energies, per Mn, are from rougher runs with fewer k-points, on the structure relaxed from parallel spins. With the two compared states relaxed and with the full k-points, this state lies 16.9 meV per Mn below parallel spins. The list leaves out further states, from −14.5 up."]}}